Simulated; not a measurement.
{"formula": "SbOF", "space_group": "Pnma", "property": "band gap", "method": {"name": "HSE06, without phonons or spin–orbit coupling, but for the values that name the coupling", "program": "dft", "known_error": "In our tests on crystals other than halides to which it gave 4 to 6 eV, HSE06 missed 14 measured band gaps by 0.4 eV on average, nearly always too narrow, and 28 edges of absorption by as much, either way."}, "notes": ["The change that spin–orbit coupling makes to the gap is from HSE06 made self-consistent with it.", "The remaining notes are on the crystal's structure and ground state.", "A crystal with this formula and space group has been made, but this one began from another, predicted structure, and needn't have the same arrangement of atoms."], "caution": "The crystal's structure or ground state is in some doubt; see the notes after the results.", "values": {"band_gap_eV": 4.07, "gap_type": "direct", "valence_top_at": "Γ", "conduction_bottom_at": "Γ", "least_direct_gap_eV": 4.07, "band_gap_with_spin_orbit_eV": 4.01, "least_direct_gap_with_spin_orbit_eV": 4.01}, "structure": {"cell": {"a": 12.062, "b": 3.518, "c": 4.068}, "sites": [["Sb", "4c", 0.1474, 0.25, 0.2885], ["O", "4c", 0.251, 0.25, 0.905], ["F", "4c", 0.4125, 0.25, 0.4847]], "relaxed_in": "r²SCAN+rVV10", "starting_structure": "a calculated one from the Alexandria database"}, "ground_state": {"method": "r²SCAN+rVV10", "program": "dft", "energy_above_hull_meV_per_atom": 57, "band_gap_eV": 3.33, "band_gap_with_spin_orbit_eV": 3.27, "magnetic_order": "none"}, "notes_on_the_results": {"notes": ["The remaining notes are on the crystal's structure and ground state.", "The crystal's relaxation moved far from the starting structure.", "The crystal lies 57 meV per atom above another structure of this formula, a measured one (COD 1528321) in space group Pnma too, whose strongest bonds, judged by their lengths, form chains."]}, "run_times": {"this_property": ["HSE06 single point with band energies (12 atoms, 36 k-points, bands at 3 k-points): 13 s on 16 vCPUs (AMD EPYC).", "HSE06 single point (12 atoms, 18 k-points): 9 s on 16 vCPUs (AMD EPYC).", "HSE06+SOC single point (12 atoms, 18 k-points): 32 s on 16 vCPUs (AMD EPYC).", "Together these used 14 vCPU-minutes."]}}